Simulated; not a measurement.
{"formula": "Ag4AuBr5", "space_group": "R3m", "property": "relaxed structure and formation energy", "method": {"name": "r²SCAN+rVV10", "program": "our DFT code"}, "notes": ["A learned potential took the relaxation's first steps, and DFT finished it. No distortion of lower symmetry was looked for, except any that an order of spins or orbitals brings, so the crystal may be unstable against one.", "The values with spin–orbit coupling rest on a further run, with no atom moved. All the others leave it out. In our tests on six compounds, our DFT code and VASP differed by 0.01 eV per atom on average in the coupling's effect on the formation energy.", "The hull is built from a list of measured and predicted phases of these elements, in the same method. Most of those were relaxed by a learned potential and then loosely by DFT, which in a few left the potential's cell as it was.", "In our tests the cohesive energies of 22 transition metals missed by 0.4 eV per atom on average, and a compound carries its elements' errors in proportion.", "A label such as Ag1 counts that element's sites, in the structure's order.", "The formation energy is relative to fcc Ag, fcc Au and solid Br₂.", "Our list of phases has no other structure of this formula, so none was compared.", "Its two gaps alone don't show whether spin–orbit coupling has inverted the bands.", "r²SCAN+rVV10 puts Cu's and Ag's filled d levels too high, so such a compound's gap is typically 1 to 2 eV too narrow, and can close.", "With spin–orbit coupling a gap in r²SCAN+rVV10 is usually too narrow, unless the bands are inverted, so it needn't be nearer the real one than the gap without."], "caution": "Some of these results are doubtful; see the notes after them.", "structure": {"cell": {"a": 4.483, "c": 49.907}, "sites": [["Ag", "3a", 0, 0, 0], ["Ag", "3a", 0, 0, 0.1984], ["Ag", "3a", 0, 0, 0.4003], ["Ag", "3a", 0, 0, 0.5991], ["Au", "3a", 0, 0, 0.7938], ["Br", "3a", 0, 0, 0.0553], ["Br", "3a", 0, 0, 0.2536], ["Br", "3a", 0, 0, 0.4559], ["Br", "3a", 0, 0, 0.6544], ["Br", "3a", 0, 0, 0.8524]], "relaxed_in": "r²SCAN+rVV10", "before_relaxation": {"source": "a calculated one from the Alexandria database", "space_group": "R3m", "cell": {"a": 4.472, "c": 54.093}, "sites": [["Ag", "3a", 0, 0, 0], ["Ag", "3a", 0, 0, 0.1993], ["Ag", "3a", 0, 0, 0.4002], ["Ag", "3a", 0, 0, 0.5997], ["Au", "3a", 0, 0, 0.7982], ["Br", "3a", 0, 0, 0.0508], ["Br", "3a", 0, 0, 0.25], ["Br", "3a", 0, 0, 0.4512], ["Br", "3a", 0, 0, 0.6504], ["Br", "3a", 0, 0, 0.8495]]}}, "values": {"formation_energy_eV_per_atom": -0.242, "energy_above_hull_meV_per_atom": 136, "cohesive_energy_eV_per_atom": 2.63, "band_gap_eV": 0.3, "gap_is_direct": true, "least_direct_gap_eV": 0.3, "density_g_per_cm3": 5.9, "volume_Å3_per_atom": 28.96, "magnetic_order": "none", "formation_energy_with_spin_orbit_eV_per_atom": -0.229, "band_gap_with_spin_orbit_eV": 0.06, "least_direct_gap_with_spin_orbit_eV": 0.06, "dimensions_of_bonding": 3, "is_polar": true, "nearest_neighbours_Å": {"Au–Br": 2.6, "Ag–Br": 2.65}, "neighbours": {"Ag1, Ag2, Ag3 and Ag4": "4 Br at 2.65 to 2.78 Å [AgBr₄ tetrahedron, angles 103 to 115°]", "Au": "4 Br (3 at 2.60 and 1 at 2.93 Å) [AuBr₄, with angles of 95 and 119°]", "Br1, Br2 and Br4": "4 Ag at 2.65 to 2.76 Å", "Br3": "3 Au at 2.60 Å and 1 Ag at 2.78 Å", "Br5": "3 Ag at 2.66 Å and 1 Au at 2.93 Å"}, "shortest_distances_of_other_pairs_Å": {"Ag–Au": 3.96}, "lowest_mixture_of_other_formulas": [{"formula": "AgBr", "space_group": "Fm-3m", "share_of_atoms": 0.733, "formation_energy_eV_per_atom": -0.436, "structure_is_from": "the Materials Project"}, {"formula": "AgAuBr4", "space_group": "C2/c", "share_of_atoms": 0.2, "formation_energy_eV_per_atom": -0.293, "structure_is_by_analogy": true}, {"formula": "Au", "share_of_atoms": 0.067}], "energy_above_that_mixture_meV_per_atom": 136}, "notes_on_the_results": {"notes": ["With a gap as narrow as this crystal's, r²SCAN+rVV10 can put the wrong valley lowest, as it does in Ge.", "Through their 4 Br, Ag1 and Ag4 each share corners with 12 Ag (Ag–Br–Ag 103 to 115°). Through their 4 Br, Ag2 and Ag3 each share corners with 9 Ag (Ag–Br–Ag 103 to 115°) and 3 Au. Through its 4 Br, Au shares corners with 6 Ag and 6 Au (Au–Br–Au 119°).", "No lower state came from starting with parallel or opposed spins.", "The band gap is direct, at Γ."], "on_the_method": {"known_error": "On compounds with a large volume per atom in our tests, it missed measured formation enthalpies by 0.06 eV per atom and volumes by 1.7% on average. Its competing phases and elements may have used any of our builds. Put on one zero, their energies agreed within 0.13 meV per atom in nine of ten, but about one magnetic run in fifty ended in another state."}}, "run_times": {"relaxation_and_ground_state": ["The learned potential PET-MAD, first guess at the structure, which DFT may not use (10 atoms): 12 s on 4 vCPUs (Intel Xeon).", "Our DFT code, r²SCAN+rVV10 single point, 7 runs (10 atoms): from 8 s (49 k-points, light settings) to 35 s (200 k-points) on 4 vCPUs (Intel Xeon), summing to 2.4 min.", "Our DFT code, r²SCAN+rVV10 relaxation (10 atoms, 100 k-points, 7 steps): 21 s on 16 vCPUs (Intel Xeon).", "Our DFT code, r²SCAN+rVV10 single point with band energies (10 atoms, 100 k-points, bands at 59 k-points): 13 s on 16 vCPUs (Intel Xeon).", "Our DFT code, r²SCAN+rVV10 single point with band energies (10 atoms, 100 k-points, bands at 3 k-points): 17 s on 4 vCPUs (Intel Xeon).", "Our DFT code, r²SCAN+rVV10+SOC single point with band energies, 2 runs (10 atoms, 49 k-points): 15 s (bands at 7 k-points) and 19 s (with a search for the band edges over many further k-points) on 16 vCPUs (Intel Xeon).", "Together these used 30 vCPU-minutes."]}}